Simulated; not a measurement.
{"formula": "C6H6BrNO", "space_group": "P2_1/c", "property": "electric field gradients and quadrupole couplings", "method": {"name": "r²SCAN+rVV10", "program": "dft", "known_error": "In our tests on 74 crystals, 83 quadrupole couplings of various elements lay typically 10% from the measured ones, and within 25% four times in five, though small ones can be far off."}, "notes": ["The gradients are for atoms at rest. Vzz is the tensor's principal value of largest size. A coupling is the size of eQVzz/h, for the isotope's tabulated quadrupole moment Q (Stone, IAEA, INDC(NDS)-0833, 2021). A site's number counts its element's sites in the structure's order.", "Our tests had no ²H, and no ¹⁴N in a molecule. Where water or a CH₃, NH₃ or NH₄ group turns, a measured coupling is an average, and can be far smaller.", "The remaining notes are on the crystal's structure and ground state.", "In a crystal of molecules, the gap in r²SCAN+rVV10 was typically 35 to 45% narrower than by G₀W₀ in our tests."], "structure": {"cell": {"a": 7.159, "b": 10.976, "c": 8.837, "beta": 117.7}, "sites": [["C", "4e", 0.041, 0.0439, 0.3099], ["C", "4e", 0.0553, 0.6999, 0.045], ["C", "4e", 0.0953, 0.1346, 0.4319], ["C", "4e", 0.1932, 0.5267, 0.7753], ["C", "4e", 0.2651, 0.6709, 0.1504], ["C", "4e", 0.3207, 0.5792, 0.27], ["H", "4e", 0.0099, 0.7279, 0.4511], ["H", "4e", 0.1709, 0.5087, 0.646], ["H", "4e", 0.1692, 0.6242, 0.7828], ["H", "4e", 0.2608, 0.1553, 0.5094], ["H", "4e", 0.3539, -0.0021, 0.3669], ["H", "4e", 0.4812, 0.5545, 0.3594], ["O", "4e", 0.2219, 0.0689, 0.9021], ["N", "4e", 0.1684, 0.5165, 0.2888], ["Br", "4e", 0.4826, 0.738, 0.6378]], "relaxed_in": "r²SCAN+rVV10", "starting_structure": "a measured one from the Crystallography Open Database"}, "values": {"sites": {"C1": {"Vzz_1e21_V_per_m2": -2.7, "asymmetry": 0.08}, "C2": {"Vzz_1e21_V_per_m2": 2.52, "asymmetry": 0.22}, "C3": {"Vzz_1e21_V_per_m2": 2.86, "asymmetry": 0.15}, "C4": {"Vzz_1e21_V_per_m2": 1.11, "asymmetry": 0.1}, "C5": {"Vzz_1e21_V_per_m2": -3.04, "asymmetry": 0.52}, "C6": {"Vzz_1e21_V_per_m2": -2.68, "asymmetry": 0.07}, "H1": {"Vzz_1e21_V_per_m2": 2.89, "asymmetry": 0.07, "isotope": "2H", "quadrupole_coupling_size_MHz": 0.2, "highest_NQR_line_MHz": 0.153}, "H2": {"Vzz_1e21_V_per_m2": 2.65, "asymmetry": 0.04, "isotope": "2H", "quadrupole_coupling_size_MHz": 0.183, "highest_NQR_line_MHz": 0.139}, "H3": {"Vzz_1e21_V_per_m2": 2.8, "asymmetry": 0.04, "isotope": "2H", "quadrupole_coupling_size_MHz": 0.194, "highest_NQR_line_MHz": 0.147}, "H4": {"Vzz_1e21_V_per_m2": 2.85, "asymmetry": 0.07, "isotope": "2H", "quadrupole_coupling_size_MHz": 0.197, "highest_NQR_line_MHz": 0.151}, "H5": {"Vzz_1e21_V_per_m2": 2.86, "asymmetry": 0.04, "isotope": "2H", "quadrupole_coupling_size_MHz": 0.197, "highest_NQR_line_MHz": 0.15}, "H6": {"Vzz_1e21_V_per_m2": 2.63, "asymmetry": 0.11, "isotope": "2H", "quadrupole_coupling_size_MHz": 0.182, "highest_NQR_line_MHz": 0.141}, "O": {"Vzz_1e21_V_per_m2": 25.3, "asymmetry": 0.54, "isotope": "17O", "quadrupole_coupling_size_MHz": 15.6, "highest_NQR_line_MHz": 4.46}, "N": {"Vzz_1e21_V_per_m2": 3.31, "asymmetry": 0.24, "isotope": "14N", "quadrupole_coupling_size_MHz": 1.63, "highest_NQR_line_MHz": 1.32}, "Br": {"Vzz_1e21_V_per_m2": 77.3, "asymmetry": 0.1, "Vzz_axis": "towards a neighbouring C", "isotope": "79Br", "quadrupole_coupling_size_MHz": 577, "highest_NQR_line_MHz": 289}}}, "ground_state": {"method": "r²SCAN+rVV10", "program": "dft", "energy_above_hull_meV_per_atom": 400, "magnetic_order": "none"}, "notes_on_the_results": {"notes": ["Among the atoms of Br, Vzz lies along 2 different directions.", "By Löwdin's projections, Br's p orbital along the axis of Vzz holds 1.16 electrons, and the two across it 1.94 each on average. These counts move charge from anions to cations, so they compare only between sites with like neighbours, and to about 0.03 electron. In our tests such counts followed large changes of a gradient, but not always those of about 10%.", "The remaining notes are on the crystal's structure and ground state.", "Its volume ends 7% smaller than in the measured structure from which it began. The calculation leaves out thermal and zero-point expansion.", "Another structure of this formula, in space group Pbca, made of separate C₆H₆ONBr molecules whose atoms are bonded differently, lies 116 meV per atom below the crystal."]}, "run_times": {"this_property": ["r²SCAN+rVV10 single point with electric field gradients (60 atoms, 72 k-points): 31 s on 16 vCPUs (Intel Xeon).", "r²SCAN+rVV10 single point (60 atoms, 72 k-points): 56 s on 16 vCPUs (Intel Xeon).", "Together these used 23 vCPU-minutes."]}}